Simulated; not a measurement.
{"material": "A free film of polar orthorhombic (Pca2₁) Hf0.5Zr0.5O2 with (110) faces, 8 layers of cations thick, at its crystal's own lattice, with 3 × (H2O taken up) on each face of the cell", "series": ["A free film of polar orthorhombic (Pca2₁) Hf0.5Zr0.5O2 with (110) faces, 8 layers of cations thick, at its crystal's own lattice, with both faces ended alike. What changes is the ending.", "A free film of a compound in the phase polar orthorhombic (Pca2₁) with (110) faces, 8 layers of cations thick, at its crystal's own lattice, with 3 × (H2O taken up) on each face of the cell. What changes is the compound.", "A free film of Hf0.5Zr0.5O2 with faces that come from the fluorite cube's {110}, 8 layers of cations thick, at its crystal's own lattice, with 3 × (H2O taken up) on each face of the cell. What changes is the phase and its face.", "A free film of polar orthorhombic (Pca2₁) Hf0.5Zr0.5O2 with (110) faces, 8 layers of cations thick, at its crystal's own lattice, with n × (H2O taken up) on each face of the cell. What changes is the number n."], "method": "Plane-wave PAW DFT in VASP 6.6.1, with static nuclei and a 600 eV cutoff, on a neutral periodic film of Zr8Hf8O38H12 with 14 Å of vacuum and a dipole correction. It was cut from the crystal's r²SCAN+rVV10 structure (indexed on a cell of 5.249, 5.038 and 5.061 Å at 90.0°, 90.0° and 90.0°), with a face of 5.061 × 7.274 Å at 90.0°. Hf and Zr fill alternate planes, which cross the film. Energies are on a 2×1 k-mesh that is shifted off Γ. Levels are on a 2×2 one with Γ, which can miss a band's edge, and so are HSE06's energies, as differences from r²SCAN+rVV10's. One-shot HSE06 is HSE06's energy and levels on r²SCAN+rVV10's orbitals, without self-consistency. There is no vibrational energy, substrate or electrode. The learned potential PET-MAD, with an electrostatic term of ours, relaxed 636 arrangements of a face on 1 cut of the crystal, with the inside held, and then 43 whole films. With its steps, r²SCAN+rVV10 relaxed 1 structure. No larger cell was searched, and no other phase unless the film fell into it. Every atom was free, with no symmetry. The other functionals' values are single points on that structure and on its crystal's. By our own marks, a film keeps its phase if at most a twentieth of its middle layers' bonds break, as few are new, and as vectors they lie within 0.35 Å of the crystal's on average. A bond that moves by over 1.2 Å counts as broken.", "known_errors": ["r²SCAN+rVV10's adsorption energies of water, with no vibrations, against 10 heats measured on oxides' powders: 39% off on average (our mark is 25%), and 10 are too large in size; the changes between them are 59% off (mark 50%), and 26 of 33 go the right way. This missed our marks.", "r²SCAN+rVV10's adsorption energies of water and ammonia, with no vibrations, against 6 from thermal desorption off single faces of TiO2 and MgO: 24% off on average (our mark is 25%), and 5 are too large in size; the changes between them are 40% off (mark 50%), and 6 of 6 go the right way. This met our marks.", "r²SCAN+rVV10's surface energies with water, against 7 measured on powders: 62% off on average (our mark is 25%), and 0 are too large in size; the changes between them are 92% off (mark 50%), and 13 of 17 go the right way. This missed our marks.", "The crystals' ionisation energies in HSE06, one-shot or self-consistent, against 9 from photoemission on oxides and GaN: 7% off on average (our mark is 10%), and 3 are too large in size; the changes between them are 71% off (mark 50%), and 24 of 27 go the right way. This missed our marks.", "A search with twice the effort, from another seed, found a lower form, by over 0.02 J/m², in 3 of 34 films with an ending or moved ions that keep their phase. The largest gain was 0.09 J/m², or 8% of their mean surface energy.", "The records give the forms so found, but a film with no such start may have missed as much.", "With hydrogen on the faces, the levels depend on which of several nearly tied arrangements is lowest. In 33 of our first 94 watered films with several forms, those within 0.1 eV of each other differed by over 0.5 eV in the vacuum's step, and by up to 1.9 eV, or 30% of an ionisation energy.", "In PBEsol, Quantum ESPRESSO's energies for each area differ from VASP's by 1.1% on average, in 82 of our bare films.", "On average over the 306 of our bare Hf0.5Zr0.5O2 films that had both, one-shot HSE06 differs from self-consistent HSE06 by 0.2% in the energy for each area, +0.05 eV (+0.6%) in the ionisation energy and +0.13 eV (+2.4%) in the gap."], "thickness_at_the_crystal's_density_nm": 1.45, "r²SCAN+rVV10_phase": "Of the 78 bonds that its middle has as cut, it has broken 0, and it has made 0 new. As vectors they lie 0.04 Å from the crystal's. The coordination there is 6.8. So it keeps its phase.", "energies": {"about": "The film's energy over that of its crystal and the gases, for the area of its two faces, so it's their mean. The cell takes up 6 H2O, as free molecules at 0 K.", "surface_energy_J_per_m2": {"r²SCAN+rVV10": -0.318, "r²SCAN": -0.369, "PBEsol": -0.414, "LDA": -0.722, "one-shot HSE06": -0.268}, "the_compound's_usual_phase": "monoclinic (P2₁/c)", "the_film's_energy_over_that_phase's_crystal_and_the_gases_meV_per_cation": {"r²SCAN+rVV10": -52.0, "r²SCAN": -50.6, "PBEsol": -63.0, "LDA": -163.6, "one-shot HSE06": -10.1}, "its_own_crystal's_part_of_that_meV_per_cation": {"r²SCAN+rVV10": 39.3, "r²SCAN": 55.3, "PBEsol": 55.8, "LDA": 43.9, "one-shot HSE06": 66.7}, "coverage": "8.15 × (H2O taken up) per nm²", "energy_of_the_change_from_the_bare_film_eV": {"for": "each (H2O taken up)", "r²SCAN+rVV10": -1.747, "r²SCAN": -1.602, "PBEsol": -1.535, "LDA": -1.92, "one-shot HSE06": -1.424, "methods_agree_on_the_sign": "yes"}}, "r²SCAN+rVV10_stress": {"about": "The film's stress beyond its crystal's, as the mean of its two faces. It's positive where a face would shrink, and x is along the cell's first axis.", "surface_stress_N_per_m": {"xx": -0.62, "yy": -0.64, "xy": 0.0}}, "r²SCAN+rVV10_polarisation": {"cations'_mean_shift_against_the_anions_along_x_y_and_the_normal_A": {"in_the_crystal": [-0.289, 0.0, 0.0], "in_the_film's_middle": [-0.279, 0.0, 0.0]}, "about_that_shift": "The film's is the crystal's, plus the mean change in each middle cation's offset from the centre of the 8 anions that are its nearest in the unstrained crystal.", "that_shift_in_the_middle_along_the_crystal's_as_percent_of_it": 96}, "levels_eV": {"the_top's_vacuum_over_the_bottom's": {"r²SCAN+rVV10": 0.01, "r²SCAN": 0.01, "PBEsol": 0.01, "LDA": 0.01}, "about_the_edges": "Against the vacuum beside each face. The film's own edges are its last filled and first empty levels, wherever in the film they lie. The crystal's edges are those of the bulk, placed by the mean potential at the middle layers' cations, so they leave out surface states and confinement.", "the_film's_own_edges": {"r²SCAN+rVV10": {"top": {"ionisation_energy": 5.88, "electron_affinity": 1.17}, "bottom": {"ionisation_energy": 5.88, "electron_affinity": 1.16}, "gap": 4.72}, "one-shot HSE06": {"top": {"ionisation_energy": 6.64, "electron_affinity": 0.68}, "bottom": {"ionisation_energy": 6.64, "electron_affinity": 0.68}, "gap": 5.96}}, "the_crystal's_edges": {"r²SCAN+rVV10": {"top": {"ionisation_energy": 5.85, "electron_affinity": 1.27}, "bottom": {"ionisation_energy": 5.85, "electron_affinity": 1.27}, "gap": 4.58}, "one-shot HSE06": {"top": {"ionisation_energy": 6.6, "electron_affinity": 0.78}, "bottom": {"ionisation_energy": 6.6, "electron_affinity": 0.77}, "gap": 5.83}}, "change_in_the_crystal's_ionisation_energy_from_the_bare_film_as_the_faces'_mean": {"r²SCAN+rVV10": -0.31, "one-shot HSE06": -0.31, "methods_agree_on_the_sign": "yes"}}, "r²SCAN+rVV10_structure": {"about": "Coordinations are Hoppe's effective ones, with their weighted bond lengths. An anion's charge is Bader's, with its hydrogens'. A face's anions are those down to 1.2 Å under its outer layer of cations.", "space_group_within_0.05_A": "P2_1", "its_cut_leaves_two_like_faces": true, "the_crystal": {"coordination": 6.8, "bond_A": 2.139, "bader_charge_e": 2.67, "anions": ["4 O on 3 cations at 2.11 Å, -1.33 e", "4 O on 4 cations at 2.18 Å, -1.34 e"]}, "layers_of_cations_from_the_top": {"coordination": [6.7, 6.6, 6.8, 6.7, 6.7, 6.8, 6.6, 6.7], "bond_A": [2.134, 2.131, 2.139, 2.137, 2.137, 2.138, 2.131, 2.134], "bader_charge_e": [2.69, 2.67, 2.68, 2.67, 2.67, 2.68, 2.67, 2.69]}, "spacings_between_them_A": [1.616, 2.029, 1.604, 2.041, 1.603, 2.029, 1.616], "their_changes_from_the_crystal's_percent": [2.5, -1.5, 1.7, -0.9, 1.7, -1.5, 2.5], "each_face's_anions_and_any_foreign_ones_inside": {"top": ["3 O on 3 cations at 2.09 Å, -1.31 e", "2 OH on 1 cation at 2.10 Å, -0.69 e", "1 OH on 2 cations at 2.17 Å, -0.69 e", "1 OH on 3 cations at 2.27 Å, -0.69 e", "1 OH2 on 1 cation at 2.24 Å, -0.02 e"], "bottom": ["3 O on 3 cations at 2.09 Å, -1.31 e", "2 OH on 1 cation at 2.10 Å, -0.69 e", "1 OH on 2 cations at 2.17 Å, -0.69 e", "1 OH on 3 cations at 2.27 Å, -0.69 e", "1 OH2 on 1 cation at 2.24 Å, -0.02 e"]}, "cell_A": [[5.061, 0.0, 0.0], [0.0, 7.274, 0.0], [0.0, 0.0, 31.8]], "fractional_positions": {"H": "0.7140 0.2626 0.7794; 0.9357 0.8430 0.7762; 0.5547 0.9792 0.7588; 0.3151 0.8319 0.7540; 0.3505 0.5099 0.7311; 0.1187 0.0567 0.7280; 0.6186 0.1907 0.2720; 0.8499 0.7373 0.2690; 0.8148 0.4154 0.2460; 0.0542 0.2681 0.2412; 0.4352 0.4038 0.2238; 0.2068 0.9823 0.2206", "O": "0.5174 0.8448 0.7557; 0.6533 0.1997 0.7547; 0.0242 0.8283 0.7497; 0.4817 0.5205 0.7092; 0.1233 0.1497 0.7059; 0.9693 0.5081 0.6962; 0.6227 0.0097 0.6787; 0.1114 0.8065 0.6658; 0.4978 0.3079 0.6409; 0.5962 0.6842 0.6384; 0.0003 0.2754 0.6365; 0.0954 0.6062 0.5919; 0.4990 0.0061 0.5918; 0.9981 0.9826 0.5876; 0.6041 0.4894 0.5645; 0.1066 0.2804 0.5500; 0.4935 0.7835 0.5268; 0.6018 0.1617 0.5229; 0.9933 0.7626 0.5226; 0.4934 0.4854 0.4775; 0.1018 0.0863 0.4772; 0.9934 0.4645 0.4733; 0.6067 0.9677 0.4500; 0.1038 0.7586 0.4355; 0.4979 0.2653 0.4124; 0.9986 0.2418 0.4082; 0.5953 0.6416 0.4082; 0.5003 0.9723 0.3636; 0.0964 0.5634 0.3616; 0.9976 0.9398 0.3591; 0.6118 0.4411 0.3342; 0.1231 0.2378 0.3214; 0.4694 0.7394 0.3039; 0.6233 0.0978 0.2941; 0.9818 0.7270 0.2908; 0.5239 0.4191 0.2503; 0.1533 0.0479 0.2453; 0.0170 0.4025 0.2444", "Zr": "0.7571 0.7580 0.6999; 0.2546 0.0468 0.6444; 0.7471 0.2415 0.5843; 0.2431 0.5284 0.5301; 0.7431 0.7197 0.4700; 0.2470 0.0066 0.4158; 0.7545 0.2006 0.3556; 0.2570 0.4893 0.3002", "Hf": "0.7472 0.2748 0.6944; 0.2397 0.5329 0.6483; 0.7420 0.7563 0.5808; 0.2443 0.0123 0.5341; 0.7441 0.2358 0.4659; 0.2420 0.4916 0.4192; 0.7396 0.7146 0.3518; 0.2473 0.9727 0.3056"}}, "run_times": ["a crystal's r²SCAN+rVV10 relaxation in VASP, with steps from PET-MAD, 2 runs (12 atoms): 219 to 255 s each on 16 vCPUs (AMD EPYC).", "a search of the faces with the learned potential PET-MAD, 5 runs (48 to 66 atoms): 135 to 502 s each on 16 vCPUs (AMD EPYC, Intel Xeon).", "a film's r²SCAN+rVV10 relaxation in VASP, with steps from PET-MAD, 2 runs (48 to 66 atoms): 415 to 687 s each on 16 vCPUs (AMD EPYC).", "relaxations with the learned potential PET-MAD, 4 runs (48 to 66 atoms): 49 to 72 s each on 8 vCPUs (Intel Xeon).", "a film's single points in VASP, in r²SCAN+rVV10, r²SCAN, PBEsol and the LDA, with Bader's charges by critic2, 2 runs (48 to 66 atoms): 600 to 721 s each on 16 vCPUs (AMD EPYC).", "a film's one-shot HSE06 single point in VASP, after one in r²SCAN+rVV10, 2 runs (48 to 66 atoms): 728 to 854 s each on 16 vCPUs (AMD EPYC).", "a crystal's single points in VASP, in r²SCAN+rVV10, r²SCAN, PBEsol and the LDA, with Bader's charges by critic2 (12 atoms): 133 s on 8 vCPUs (AMD EPYC).", "a crystal's one-shot HSE06 single point in VASP, after one in r²SCAN+rVV10, 3 runs (12 atoms): 177 to 210 s each on 8 vCPUs (AMD EPYC).", "a crystal's single points in VASP, in r²SCAN+rVV10, r²SCAN, PBEsol and the LDA, with Bader's charges by critic2, 2 runs (12 atoms): 215 to 322 s each on 16 vCPUs (AMD EPYC).", "a film's HSE06 single point in VASP, after one in r²SCAN+rVV10 (48 atoms): 4,729 s on 32 vCPUs (AMD EPYC).", "a crystal's HSE06 single point in VASP, after one in r²SCAN+rVV10 (12 atoms): 884 s on 32 vCPUs (AMD EPYC).", "a molecule's r²SCAN+rVV10 relaxation in VASP, and its single points in the other functionals (3 atoms): 457 s on 16 vCPUs (AMD EPYC)."]}